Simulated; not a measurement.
{"formula": "Na3Cr3TiO8", "space_group": "R-3m", "property": "a calculation that gave no result", "of": {"calculation": "magnetocrystalline anisotropy", "settings": {"functional": "r2SCAN", "self-consistent": false}}, "method": {"name": "magnetocrystalline anisotropy, for the crystal as relaxed in r²SCAN+U (U = 1 eV on Cr and 1.4 eV on Ti)", "program": "dft"}, "notes": ["The remaining notes are on the crystal's structure and ground state.", "In our tests on oxides, the gap in r²SCAN with a U missed measured ones by 0.5 eV on average, and was about as often too wide as too narrow.", "r²SCAN+U can choose the wrong magnetic order, or give one to a crystal that really has none."], "caution": "The crystal's structure or ground state is in some doubt; see the notes after the results.", "structure": {"cell": {"a": 5.914, "c": 16.247}, "sites": [["Na", "9d", 0.5, 0, 0.5], ["Cr", "9e", 0.5, 0, 0], ["Ti", "3a", 0, 0, 0], ["O", "6c", 0, 0, 0.2682], ["O", "18h", 0.1629, 0.8371, 0.0639]], "relaxed_in": "r²SCAN+U (U = 1 eV on Cr and 1.4 eV on Ti)", "starting_structure": "a calculated one, made by putting other elements into a structure from the Materials Project or the Crystallography Open Database and relaxing it with the learned potential PET-OMat"}, "ground_state": {"method": "r²SCAN+U", "program": "dft", "energy_above_hull_meV_per_atom": 12, "magnetic_order": "antiferromagnetic"}, "notes_on_the_results": {"notes": ["The anisotropy is not settled, since the spins' response to spin–orbit coupling comes out unstable. An unstable response may be the method's fault, or the calculated collinear order may be no minimum.", "The remaining notes are on the crystal's structure and ground state.", "In its magnetic order, a distortion shifts atoms by up to 0.02 Å, which is averaged out in the structure that is given."]}, "run_times": {"this_calculation": ["r²SCAN single point with force-theorem magnetic anisotropy, stopped by an error, 3 runs (30 atoms, 36 k-points, spin-polarised): 68 s to 3.3 min each on 16 vCPUs, summing to 6.6 min."]}}